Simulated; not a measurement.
{"formula": "YPd3Zn2", "space_group": "P6/mmm", "property": "electric field gradients and quadrupole couplings", "method": {"name": "r²SCAN", "program": "our DFT code", "known_error": "In our tests on 74 crystals, 83 quadrupole couplings of various elements lay typically 10% from the measured ones, and within 25% four times in five, though small ones can be far off."}, "notes": ["The gradients are for atoms at rest. Vzz is the tensor's principal value of largest size. A coupling is the size of eQVzz/h, for the isotope's tabulated quadrupole moment Q (Stone, IAEA, INDC(NDS)-0833, 2021).", "The gradient at Pd is what is left of large parts that cancel. In our repeats of gradients over 0.3 × 10²¹ V/m² that passed our other checks, our DFT code's and VASP's sizes differed by over a quarter at 3 of 36 sites of Pd and 12 of 55 of Pt."], "caution": "Some of these results are doubtful; see the notes after them.", "structure": {"cell": {"a": 5.494, "c": 3.963}, "sites": [["Y", "1a", 0, 0, 0], ["Pd", "3g", 0.5, 0, 0.5], ["Zn", "2c", "1/3", "2/3", 0]], "relaxed_in": "r²SCAN", "starting_structure": "a calculated one from the Alexandria database"}, "values": {"sites": {"Y": {"Vzz_1e21_V_per_m2": 2.14, "asymmetry": 0.0}, "Pd": {"Vzz_1e21_V_per_m2": -9.21, "asymmetry": 0.25, "isotope": "105Pd", "quadrupole_coupling_size_MHz": 147, "highest_NQR_line_MHz": 43.5}, "Zn": {"Vzz_1e21_V_per_m2": -5.99, "asymmetry": 0.0, "Vzz_axis": "along c", "isotope": "67Zn", "quadrupole_coupling_size_MHz": 17.7, "highest_NQR_line_MHz": 5.3}}}, "ground_state": {"method": "r²SCAN", "program": "our DFT code", "energy_above_hull_meV_per_atom": 62, "magnetic_order": "none"}, "notes_on_the_results": {"notes": ["At Y and Pd, a coarser mesh of k-points may change the gradient by up to a quarter, or by 0.04 × 10²¹ V/m² where it is small.", "The remaining notes are on the crystal's structure and ground state.", "Another structure of this formula, one from Alexandria in space group P6_3/mmc, lies 48 meV per atom below the crystal."]}, "run_times": {"this_property": ["Our DFT code, r²SCAN single point with electric field gradients, 2 runs (6 atoms): 38 s (2,304 k-points) and 63 s (4,725 k-points) on 4 vCPUs (Intel Xeon)."]}}